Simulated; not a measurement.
{"formula": "BaCa2As2", "space_group": "P-3m1", "property": "large polarons", "method": {"name": "r²SCAN+rVV10, by Fröhlich's model and Feynman's solution of it, from the band masses, the Born charges and the vibrations at Γ, with the response to a field in r²SCAN", "program": "dft", "known_error": "In our tests on six simple semiconductors and halides, the electrons' coupling lay within 20% of the value that follows from measurements in five (listed by Devreese, arXiv:cond-mat/0004497) and was half of it in CuCl (whose measured phonon we took from memory), and holes, edges of d or f bands and compounds of Pb, Bi or Po weren't tested."}, "notes": ["Spin–orbit coupling is left out. Where an edge is made of the levels of As, other than s levels, it can change that carrier's mass severalfold, and the other values change with the mass.", "Masses are in electron masses, at the polar phonons' energy from each band edge, and α is the Fröhlich coupling. The model leaves out short-range forces, which can trap a carrier whatever its α.", "Here k is in the reciprocal vectors of the cell that is given.", "The remaining notes are on the crystal's structure and ground state.", "The gap in r²SCAN+rVV10 is typically 20 to 30% too narrow, by our tests."], "structure": {"cell": {"a": 4.859, "c": 7.948}, "sites": [["Ba", "1a", 0, 0, 0], ["Ca", "2d", "1/3", "2/3", 0.3622], ["As", "2d", "1/3", "2/3", 0.7442]], "relaxed_in": "r²SCAN+rVV10", "starting_structure": "a calculated one, made by putting other elements into a structure from the Materials Project or the Crystallography Open Database and relaxing it with the learned potential PET-OMat"}, "values": {"electron_frohlich_coupling": 1.58, "electron_polaron_binding_meV": 36, "electron_polaron_mass_m_e": 0.8, "hole_frohlich_coupling": 2.34, "hole_polaron_binding_meV": 54, "hole_polaron_mass_m_e": null, "mean_longitudinal_polar_phonon_meV": 22}, "ground_state": {"method": "r²SCAN+rVV10", "program": "dft", "energy_above_hull_meV_per_atom": 0, "magnetic_order": "none"}, "notes_on_the_results": {"notes": ["ε∞ is 6.46 and ε₀ is 13.5, and 1/ε∞ − 1/ε₀, as a mean over directions, is 0.0804. The longitudinal polar modes that screen most lie between 11 and 30 meV.", "Electrons, at M: the conductivity mass is 0.58, and α uses ⟨√m⟩² = 0.61. Summed over the polar modes, α is 1.58, and with a mean phonon of 23 meV the length √(ħ/2mω) is 16.6 Å. The polaron is bound by 36.3 meV, and its mass is 0.80. By direction and band, the masses run from about 0.39 to 1.3 or more, so one mass stands for them only roughly.", "Holes, at Γ: the conductivity mass is 0.94, and α uses ⟨√m⟩² = 1.3. Summed over the polar modes, α is 2.34, and with a mean phonon of 22 meV the length √(ħ/2mω) is 11.3 Å. The polaron is bound by 53.8 meV, and its mass is 2.0. With the band's anisotropy, the coupling adds to the polaron's mass, to first order, as α = 3.73 would in a round band. By direction and band, the masses run from about 0.25 to 3.9 or more, so one mass stands for them only roughly. The band is no ellipsoid, and by a rough estimate its warping could change the polaron's mass by over a fifth. So the polaron's mass counts as no value. Another valley at a point near k = (0, 0.46, 0.19), 0.08 eV further from the gap, is left out.", "Each band within 0.12 eV of an edge is calculated out to 0.4 Å⁻¹ from it, and interpolated smoothly between the calculated directions. The conductivity mass is from the carriers' mean squared speed in those bands, by Boltzmann's weights. Their kT is set to two fifths of the phonons' energy, so that a parabolic band's current would be carried at that energy.", "For the coupling and the range of masses, a band is taken as a parabola in each direction, which understates α and the polaron's mass where it flattens further out. Where it doesn't reach the phonons' energy, the parabola is fitted where it comes nearest to that, and is rough. In the coupling, a split-off band counts by its Boltzmann factor at 300 K, or is left out if it's over 0.04 eV away and flat in some direction. A polaron's mass is the conductivity mass times the factor that Feynman's whole solution gives for the ellipsoid that best fits its band."]}, "run_times": {"this_property": ["r²SCAN+rVV10 finite-difference Γ-point phonons with their ground state (5 atoms, 144 k-points): 19 s on 16 vCPUs (AMD EPYC).", "r²SCAN DFPT permittivity and Born charges with their ground state (5 atoms, 144 k-points, further k-points of its own for the field's response): 33 s on 4 vCPUs (AMD EPYC).", "r²SCAN+rVV10 single point with band energies, 5 runs (5 atoms, 75 k-points): from 6 s (bands at 15 k-points) to 12 s (bands at 56 k-points) on 4 vCPUs (AMD EPYC), summing to 43 s.", "r²SCAN+rVV10 single point with band energies (5 atoms, 75 k-points, bands at 169 k-points): 9 s on 4 vCPUs (Intel Xeon).", "Together these used 11 vCPU-minutes."]}}